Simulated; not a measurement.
{"formula": "Ca2Au5Ge2", "space_group": "P4/mmm", "property": "relaxed structure and formation energy", "method": {"name": "r²SCAN", "program": "dft", "known_error": "On alloys and other crystals with few anions or none in our tests, it missed measured formation enthalpies by 0.05 eV per atom and volumes by 1.5% on average. Its competing phases and elements may have used any of our builds. Put on one zero, their energies agreed within 0.13 meV per atom in nine of ten, but about one magnetic run in fifty ended in another state."}, "notes": ["A learned potential took the relaxation's first steps, and DFT finished it. No distortion of lower symmetry was looked for, except any that an order of spins or orbitals brings, so the crystal may be unstable against one.", "The values with spin–orbit coupling rest on a further run, with no atom moved. All the others leave it out.", "The hull is built from a list of measured and predicted phases of these elements, in the same method. Most of those were relaxed by a learned potential and then loosely by DFT, which in a few left the potential's cell as it was.", "In our tests the cohesive energies of 22 transition metals missed by 0.4 eV per atom on average, and a compound carries its elements' errors in proportion.", "The states at the Fermi level are averaged over about 0.1 eV.", "A label such as Ca1 counts that element's sites, in the structure's order.", "The formation energy is relative to fcc Ca, fcc Au and diamond Ge.", "Our list of phases has no other structure of this formula, so none was compared."], "values": {"formation_energy_eV_per_atom": -0.486, "energy_above_hull_meV_per_atom": 79, "cohesive_energy_eV_per_atom": 3.71, "band_gap_eV": 0.0, "states_at_fermi_level_per_eV_per_atom": 0.25, "unenhanced_sommerfeld_coefficient_mJ_per_K2_per_mol_of_atoms": 0.59, "density_g_per_cm3": 11.0, "volume_Å3_per_atom": 20.29, "magnetic_order": "none", "formation_energy_with_spin_orbit_eV_per_atom": -0.491, "band_gap_with_spin_orbit_eV": 0.0, "states_at_fermi_level_with_spin_orbit_per_eV_per_atom": 0.25, "dimensions_of_bonding": 3, "is_polar": false, "nearest_neighbours_Å": {"Ge–Ge": 2.52, "Au–Ge": 2.56, "Au–Au": 3.03, "Ca–Au": 3.03}, "neighbours": {"Ca1": "12 Au (8 at 3.03 and 4 at 3.17 Å) [cuboctahedron]", "Ca2": "8 Au at 3.36 Å and 8 Ge at 3.41 Å", "Au1": "8 Au at 3.03 Å, 4 Ca at 3.17 Å and 2 Ge at 3.29 Å", "Au2": "2 Ge at 2.56 Å (122° apart), 4 Ca (2 at 3.03 and 2 at 3.36 Å) and 6 Au (2 at 3.03 and 4 at 3.17 Å)", "Ge": "1 Ge at 2.52 Å, 5 Au (4 at 2.56 and 1 at 3.29 Å) and 4 Ca at 3.41 Å"}, "lowest_mixture_of_other_formulas": [{"formula": "Ca3Au9Ge2", "space_group": "Pnnm", "share_of_atoms": 0.778, "formation_energy_eV_per_atom": -0.557, "structure_is_from": "the Materials Project"}, {"formula": "CaAuGe", "space_group": "Pnma", "share_of_atoms": 0.167, "formation_energy_eV_per_atom": -0.788, "structure_is_from": "the Materials Project"}, {"formula": "Ge", "share_of_atoms": 0.056}], "energy_above_that_mixture_meV_per_atom": 79}, "structure": {"cell": {"a": 4.482, "c": 9.091}, "sites": [["Ca", "1a", 0, 0, 0], ["Ca", "1b", 0, 0, 0.5], ["Au", "1c", 0.5, 0.5, 0], ["Au", "4i", 0, 0.5, 0.225], ["Ge", "2h", 0.5, 0.5, 0.3617]], "relaxed_in": "r²SCAN", "before_relaxation": {"source": "a calculated one from the Alexandria database", "space_group": "P4/mmm", "cell": {"a": 4.584, "c": 9.023}, "sites": [["Ca", "1a", 0, 0, 0], ["Ca", "1b", 0, 0, 0.5], ["Au", "1c", 0.5, 0.5, 0], ["Au", "4i", 0, 0.5, 0.2268], ["Ge", "2h", 0.5, 0.5, 0.3598]]}}, "notes_on_the_results": {"notes": ["No lower state came from starting with parallel spins."]}, "run_times": {"relaxation_and_ground_state": ["The learned potential PET-MAD, first guess at the structure, which DFT may not use (9 atoms): 20 s on 4 vCPUs (Intel Xeon).", "r²SCAN single point, 5 runs (9 atoms): from 6 s (192 k-points, light settings) to 13 s (486 k-points) on 4 vCPUs, summing to 46 s.", "r²SCAN relaxation (9 atoms, 192 k-points, 7 steps): 13 s on 4 vCPUs (AMD EPYC).", "r²SCAN single point with band energies (9 atoms, 216 k-points, bands at 126 k-points): 12 s on 16 vCPUs (AMD EPYC).", "r²SCAN single point with density of states (9 atoms, 128 k-points, 1,024-point k-mesh for the density of states): 13 s on 4 vCPUs (AMD EPYC).", "r²SCAN+SOC single point with density of states (9 atoms, 128 k-points, 1,024-point k-mesh for the density of states): 32 s on 16 vCPUs (AMD EPYC).", "Together these used 18 vCPU-minutes."]}}